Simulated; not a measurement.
{"formula": "PdSiS3", "space_group": "C2/m", "property": "effective masses", "method": {"name": "r²SCAN+rVV10 without spin–orbit coupling or phonons, as the bare bands' conductivity masses, averaged over each edge's carriers at 300 K", "program": "The DFT code and BoltzTraP2 26.3.1"}, "notes": ["A carrier's mass is the harmonic mean over directions.", "The distance to the next band is the least at one k-point, among the states within 0.1 eV of the edge.", "Coordinates of k are in the reciprocal axes of the conventional cell.", "The remaining notes are on the crystal's structure and ground state.", "The gap in r²SCAN+rVV10 is typically 20 to 30% too narrow, by our tests."], "caution": "Some of these results are doubtful; see the notes after them.", "structure": {"cell": {"a": 14.015, "b": 3.403, "c": 9.081, "beta": 106.8}, "sites": [["Pd", "4i", 0.1103, 0, 0.4735], ["Si", "4i", 0.4153, 0, 0.196], ["S", "4i", 0.1262, 0, 0.9548], ["S", "4i", 0.3251, 0, 0.3495], ["S", "4i", 0.4264, 0, 0.71]], "relaxed_in": "r²SCAN+rVV10", "starting_structure": "a calculated one, made by putting other elements into a structure from the Materials Project or the Crystallography Open Database and relaxing it with the learned potential PET-OMat"}, "values": {"electron_mass_mₑ": 0.66, "electron_masses_by_direction_mₑ": {"along b": 0.4, "at 4° from the normal to the ab plane": 0.54, "at 4° from a": 4.4}, "electron_density_of_states_mass_mₑ": 1.4, "effective_density_of_conduction_states_at_300_K_per_cm3": 4.1e+19, "conduction_bottom_at": "near k = (0.05, 0.23, −0.51)", "distance_to_the_next_conduction_band_eV": 0.27, "hole_mass_mₑ": 2.2, "hole_masses_by_direction_mₑ": {"at 6° from [10−1]": 1.4, "along b": 2.3, "at 22° from the normal to the ab plane": 4.1}, "hole_density_of_states_mass_mₑ": 3.0, "effective_density_of_valence_states_at_300_K_per_cm3": 1.3e+20, "valence_top_at": "near k = (0.24, 0, 0.43)", "distance_to_the_next_valence_band_eV": 0.14}, "ground_state": {"method": "r²SCAN+rVV10", "program": "dft", "energy_above_hull_meV_per_atom": 16, "magnetic_order": "none"}, "notes_on_the_results": {"notes": ["The gap of these bands, 1.33 eV, is well under HSE06's with spin–orbit coupling, 2.32, so their edges may be other states than the real ones, or have other shapes."], "on_the_method": {"known_error": "These bands' gap is far from HSE06's, which our tests don't cover, and a light band's mass can then be off by a factor of two or more."}}, "run_times": {"this_property": ["r²SCAN+rVV10 single point with band energies, 5 runs (10 atoms, 60 k-points): from 7 s (bands at 82 k-points) to 11 s (bands at 320 k-points) on 16 vCPUs (AMD EPYC), summing to 46 s.", "r²SCAN+rVV10 single point with band energies (10 atoms, 60 k-points, bands at 2 k-points): 8 s on 4 vCPUs (AMD EPYC).", "BoltzTraP2, band interpolation and Boltzmann transport (10 atoms, 4 bands, 582 irreducible k-points): 6 s on 4 vCPUs (Intel Xeon).", "Together these used 13 vCPU-minutes."]}}